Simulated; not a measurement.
{"material": "amorphous SiO₂/largely crystalline HfO₂ with an oxide layer of 50% Ba and 50% Mg", "family": "dipole layers between amorphous silica and largely crystalline hafnia", "design": {"dopant": "Ba", "codopant": "Mg", "share": 50}, "added_cations_1e14_per_cm2": {"Ba": 3.63, "Mg": 3.63}, "method": "Learned potentials made this structure. NEP89 quenched the two films, and PET-MAD relaxed them, and then, with every mass set to 25 u, melted the middle of the stack at 5000 K, held it at 3200 K for 4.5 ps, cooled it to 1400 K in 9 ps and then to 100 K, and relaxed it. r²SCAN at 500 eV (PAW, Γ point, dipole correction) then relaxed it for up to 12 steps, towards 0.12 eV/Å. Atoms tagged 0 stayed where the potentials put them, and those tagged 2 moved as one body. The undoped stacks' and crystalline oxides' values were calculated beforehand in the DFT code, with the same PAW files. A threshold shift is the vacuum step of a blank, which is the same stack with a layer of HfO₂, less this stack's.", "check_against_measurements": "This method missed its check: for six elements, differences between mean shifts were 0.32 V off, where 0.25 was allowed and predicting no change gives 0.44. That supports a large change's direction, and not its size. The other quantities are unchecked. No measured shift was compared for Ba.", "limits": "There is no silicon channel, gate metal or fixed charge, and the layer was put at the interface by hand. The potentials have no explicit long-range electrostatics. PET-MAD's energies favour large dipoles more than r²SCAN's do, so it probably exaggerates differences between layers. The slab's free faces can set its gap. The melt's height is fixed by an assumed volume for each oxide, which the added thickness mostly repeats.", "note": "This is one small glass. Its step scatters from glass to glass by 0.6 to 1.2 V, depending on the layer, so only the mean of many is a prediction. A state's shares are as the DFT code divides it among the atoms, and another division would give other shares.", "zero_of_the_shifts": "The blank only adds HfO₂ to HfO₂, which should shift nothing, yet its vacuum step lies 0.26 ± 0.05 V from that of the stack with no layer, for an unknown cause. So the zero of these shifts is unsure by about that much, and those from the blank were mostly more negative than the measured ones.", "threshold_shift_of_all_cells_V": {"mean": -0.983, "standard_error": 0.074, "cells": 128, "mean_from_the_stack_with_no_layer": -0.718}, "r2SCAN": {"vacuum_step_hafnia_less_silica_eV": 0.146, "slab_gap_eV": 3.857, "highest_filled_state_shares": {"O": 0.93, "Si": 0.0, "Hf": 0.01, "Ba": 0.02, "Mg": 0.03}, "lowest_empty_state_shares": {"O": 0.69, "Si": 0.24, "Hf": 0.01, "Ba": 0.03, "Mg": 0.03}, "threshold_shift_V": -0.914, "largest_force_left_eV_per_angstrom": 0.08, "dopants": {"Ba": {"effective_coordination_number": 5.25, "oxygen_bond_angstrom": 2.657, "share_of_its_oxygens_on_Si": 0.2, "share_of_its_oxygens_on_Hf": 0.9}, "Mg": {"effective_coordination_number": 3.61, "oxygen_bond_angstrom": 1.938, "share_of_its_oxygens_on_Si": 0.6, "share_of_its_oxygens_on_Hf": 0.4}}, "Si_O_Si_bridges": 43, "oxygens_on_one_Si": 9, "O_O_bonds": 0}, "structure_from_the_learned_potentials": {"cell_angstrom": [10.5, 10.5, 29.0], "elements": "O Si Si O O Si Si O O Si O O O O O O Si Si O O O O O Si O O O O O Si O O Si Si Si O O O O O Si O Si O O Si O Si O O O O O O Si Si Si O Si O Si O O O O O Si Si Si O O O O O Hf O O O O O Hf O Hf O Hf O O O O Hf O O O O O Hf O Hf Hf O Hf O O Hf Hf O O O O Hf O O Hf O O Hf Hf O Hf Hf O Hf Hf O O O Hf O O O O Hf O Hf O O Hf Hf O O O O O O Ba Ba Mg O Ba O Mg Mg Mg Ba O O O O O O", "tags": "1000100101101101111100110000111110100111001011001001100111001011001001112222122121212212112222211222212112121122122112121111112121122112221111111111111111111111", "positions_angstrom": [[0.23, 4.383, 11.927], [0.858, 0.258, 6.61], [0.683, 7.931, 6.262], [0.767, 7.976, 7.892], [5.227, 3.164, 11.465], [5.648, 7.048, 6.517], [1.409, 3.101, 6.675], [4.802, 6.108, 12.496], [6.904, 7.275, 5.464], [0.729, 0.534, 12.74], [10.153, 9.802, 12.524], [8.52, 2.298, 8.137], [2.173, 3.067, 10.916], [5.326, 0.433, 11.531], [2.857, 6.079, 7.982], [2.149, 10.441, 12.189], [1.168, 7.378, 14.348], [5.008, 1.848, 10.718], [9.045, 7.717, 11.297], [1.9, 8.73, 10.187], [10.346, 3.455, 6.417], [1.143, 9.414, 5.728], [2.636, 6.868, 14.852], [9.352, 9.291, 11.229], [4.306, 6.373, 5.861], [8.108, 4.556, 6.916], [7.948, 8.412, 7.549], [8.141, 2.042, 5.664], [7.972, 10.178, 11.392], [7.762, 2.693, 9.5], [7.806, 5.517, 12.034], [2.244, 5.617, 10.698], [4.9, 7.235, 11.375], [8.178, 8.204, 5.928], [6.613, 10.481, 10.664], [1.36, 10.481, 8.133], [1.685, 6.778, 5.734], [3.84, 1.637, 9.61], [6.254, 9.466, 9.503], [3.969, 8.509, 11.77], [8.206, 0.493, 6.218], [6.148, 6.028, 7.665], [9.729, 3.08, 12.01], [6.993, 0.261, 7.313], [2.646, 4.467, 13.222], [2.374, 8.863, 11.76], [1.627, 2.932, 8.262], [8.802, 3.104, 6.741], [10.017, 9.594, 9.78], [5.395, 8.51, 7.246], [6.852, 3.969, 9.167], [8.714, 2.968, 10.729], [4.487, 6.654, 9.916], [9.749, 0.4, 6.732], [2.838, 5.842, 6.388], [2.786, 2.903, 9.439], [7.843, 6.684, 10.93], [6.485, 7.589, 11.179], [6.639, 9.308, 7.981], [1.596, 1.596, 6.042], [1.89, 4.43, 11.81], [2.412, 4.269, 6.102], [7.606, 1.513, 14.969], [6.633, 1.512, 9.894], [9.667, 7.594, 5.739], [8.064, 9.692, 5.223], [3.317, 5.656, 9.462], [0.899, 9.18, 8.983], [7.376, 5.182, 8.233], [8.085, 6.137, 9.385], [0.085, 1.72, 11.841], [3.8, 4.134, 9.17], [4.642, 6.524, 21.965], [4.312, 8.273, 23.776], [3.164, 10.024, 23.35], [7.121, 4.774, 23.73], [8.331, 4.683, 19.35], [9.565, 8.277, 23.774], [7.164, 10.027, 21.771], [0.696, 2.66, 17.904], [0.5, 1.274, 22.244], [3.036, 7.945, 19.213], [5.756, 4.773, 22.252], [8.347, 7.007, 17.946], [3.166, 3.023, 23.348], [1.869, 4.779, 23.726], [5.416, 7.07, 15.242], [7.17, 6.518, 21.769], [5.659, 4.198, 14.185], [7.307, 10.058, 19.558], [4.64, 3.024, 21.957], [4.638, 10.026, 21.966], [9.891, 6.527, 21.961], [1.867, 1.274, 23.716], [9.564, 4.779, 23.777], [2.137, 9.7, 19.727], [3.49, 2.706, 18.447], [8.42, 6.524, 23.354], [5.755, 1.276, 22.255], [9.562, 1.27, 23.772], [8.418, 3.025, 23.359], [6.464, 8.261, 20.049], [1.914, 3.028, 21.764], [1.832, 3.155, 19.55], [4.585, 4.533, 18.142], [7.17, 3.024, 21.772], [6.061, 3.03, 17.992], [9.89, 3.028, 21.968], [0.975, 1.233, 20.088], [10.196, 0.871, 18.377], [9.884, 10.024, 21.955], [7.123, 8.274, 23.722], [7.13, 6.706, 16.21], [1.914, 10.021, 21.763], [1.919, 6.523, 21.764], [7.234, 3.069, 19.665], [7.145, 6.372, 19.492], [4.309, 1.278, 23.776], [4.187, 5.567, 14.473], [3.166, 6.523, 23.352], [2.937, 5.042, 19.152], [4.932, 1.169, 18.096], [1.597, 6.613, 19.546], [8.238, 8.305, 15.765], [0.64, 4.732, 20.083], [1.121, 9.888, 18.025], [0.505, 4.778, 22.249], [5.919, 6.116, 17.855], [1.871, 8.276, 23.721], [9.656, 0.175, 16.606], [0.665, 8.273, 20.253], [8.418, 10.023, 23.352], [7.12, 1.278, 23.731], [9.84, 8.58, 17.068], [4.234, 0.711, 16.288], [4.311, 4.77, 23.771], [0.504, 8.278, 22.246], [5.752, 8.275, 22.252], [0.628, 7.02, 17.826], [6.049, 1.27, 20.108], [5.824, 4.751, 20.092], [8.534, 1.582, 19.285], [3.755, 0.06, 19.143], [0.071, 6.233, 14.322], [2.557, 2.425, 15.616], [9.934, 4.877, 17.282], [6.057, 4.595, 12.346], [8.049, 5.153, 15.392], [6.29, 10.093, 15.081], [0.731, 1.059, 14.24], [7.302, 3.358, 14.737], [9.413, 1.009, 14.946], [9.119, 5.341, 13.578], [3.187, 8.572, 16.703], [8.92, 3.332, 13.373], [3.862, 4.657, 16.297], [1.554, 7.949, 12.803], [0.72, 8.524, 15.438], [9.093, 9.545, 18.843], [6.382, 10.26, 17.835]]}, "structure_after_r2SCAN": {"cell_angstrom": [10.5, 10.5, 29.0], "elements": "O Si Si O O Si Si O O Si O O O O O O Si Si O O O O O Si O O O O O Si O O Si Si Si O O O O O Si O Si O O Si O Si O O O O O O Si Si Si O Si O Si O O O O O Si Si Si O O O O O Hf O O O O O Hf O Hf O Hf O O O O Hf O O O O O Hf O Hf Hf O Hf O O Hf Hf O O O O Hf O O Hf O O Hf Hf O Hf Hf O Hf Hf O O O Hf O O O O Hf O Hf O O Hf Hf O O O O O O Ba Ba Mg O Ba O Mg Mg Mg Ba O O O O O O", "tags": "1000100101101101111100110000111110100111001011001001100111001011001001112222122121212212112222211222212112121122122112121111112121122112221111111111111111111111", "positions_angstrom": [[0.33, 4.197, 11.807], [0.858, 0.258, 6.61], [0.683, 7.931, 6.262], [0.767, 7.976, 7.892], [5.211, 3.112, 11.332], [5.648, 7.048, 6.517], [1.409, 3.101, 6.675], [4.901, 5.934, 12.403], [6.904, 7.275, 5.464], [0.813, 0.43, 12.648], [10.197, 9.714, 12.541], [8.52, 2.298, 8.137], [2.309, 2.913, 10.857], [5.334, 0.387, 11.488], [2.857, 6.079, 7.982], [2.231, 10.297, 12.157], [1.29, 7.127, 14.158], [5.019, 1.771, 10.63], [9.093, 7.65, 11.293], [1.959, 8.695, 10.11], [10.346, 3.455, 6.417], [1.143, 9.414, 5.728], [2.794, 6.67, 14.582], [9.38, 9.223, 11.248], [4.306, 6.373, 5.861], [8.108, 4.556, 6.916], [7.948, 8.412, 7.549], [8.141, 2.042, 5.664], [7.99, 10.099, 11.422], [7.758, 2.682, 9.491], [7.895, 5.398, 11.961], [2.321, 5.475, 10.66], [4.967, 7.099, 11.331], [8.178, 8.204, 5.928], [6.653, 10.442, 10.672], [1.36, 10.481, 8.133], [1.685, 6.778, 5.734], [3.916, 1.554, 9.456], [6.296, 9.428, 9.51], [4.034, 8.374, 11.72], [8.206, 0.493, 6.218], [6.148, 6.028, 7.665], [9.831, 2.907, 11.912], [6.993, 0.261, 7.313], [2.749, 4.24, 13.146], [2.439, 8.73, 11.681], [1.627, 2.932, 8.262], [8.802, 3.104, 6.741], [10.031, 9.564, 9.8], [5.395, 8.51, 7.246], [6.852, 3.969, 9.167], [8.748, 2.888, 10.687], [4.547, 6.563, 9.859], [9.749, 0.4, 6.732], [2.838, 5.842, 6.388], [2.856, 2.827, 9.355], [7.912, 6.606, 10.91], [6.545, 7.491, 11.144], [6.639, 9.308, 7.981], [1.596, 1.596, 6.042], [1.982, 4.265, 11.751], [2.412, 4.269, 6.102], [7.724, 1.219, 14.784], [6.676, 1.459, 9.87], [9.667, 7.594, 5.739], [8.064, 9.692, 5.223], [3.368, 5.573, 9.418], [0.899, 9.18, 8.983], [7.376, 5.182, 8.233], [8.143, 6.115, 9.345], [0.168, 1.543, 11.654], [3.848, 4.067, 9.042], [4.814, 6.012, 21.711], [4.484, 7.762, 23.522], [3.335, 9.512, 23.096], [7.292, 4.262, 23.476], [8.479, 4.194, 19.092], [9.737, 7.765, 23.519], [7.335, 9.516, 21.516], [0.864, 2.2, 17.656], [0.671, 0.763, 21.99], [3.186, 7.477, 18.963], [5.928, 4.262, 21.998], [8.519, 6.581, 17.76], [3.338, 2.512, 23.094], [2.04, 4.268, 23.472], [5.54, 6.787, 15.13], [7.341, 6.006, 21.514], [5.755, 3.923, 14.041], [7.449, 9.574, 19.315], [4.811, 2.512, 21.703], [4.81, 9.515, 21.712], [10.062, 6.016, 21.706], [2.039, 0.763, 23.462], [9.736, 4.268, 23.523], [2.263, 9.216, 19.483], [3.65, 2.266, 18.148], [8.591, 6.013, 23.099], [5.926, 0.765, 22.001], [9.734, 0.758, 23.518], [8.589, 2.514, 23.104], [6.613, 7.776, 19.806], [2.086, 2.516, 21.51], [1.999, 2.672, 19.309], [4.758, 4.091, 17.983], [7.341, 2.513, 21.518], [6.218, 2.576, 17.737], [10.062, 2.517, 21.714], [1.136, 0.738, 19.836], [10.342, 0.423, 18.144], [10.055, 9.513, 21.701], [7.295, 7.762, 23.468], [7.26, 6.355, 16.076], [2.086, 9.51, 21.509], [2.09, 6.012, 21.51], [7.391, 2.58, 19.419], [7.319, 5.895, 19.285], [4.48, 0.767, 23.522], [4.296, 5.307, 14.386], [3.338, 6.012, 23.097], [3.138, 4.539, 19.042], [5.094, 0.718, 17.852], [1.773, 6.123, 19.29], [8.404, 7.886, 15.555], [0.793, 4.232, 19.802], [1.219, 9.396, 17.789], [0.676, 4.267, 21.995], [6.076, 5.676, 17.677], [2.042, 7.765, 23.466], [9.757, -0.239, 16.387], [0.816, 7.759, 19.992], [8.589, 9.512, 23.098], [7.292, 0.767, 23.477], [10.01, 8.137, 16.886], [4.432, 0.314, 16.019], [4.482, 4.258, 23.517], [0.675, 7.766, 21.991], [5.924, 7.764, 21.998], [0.804, 6.528, 17.558], [6.183, 0.778, 19.838], [5.989, 4.254, 19.853], [8.678, 1.102, 19.054], [3.835, -0.393, 18.802], [0.245, 5.934, 14.136], [2.782, 2.106, 15.439], [10.069, 4.408, 17.064], [6.169, 4.44, 12.252], [8.162, 4.822, 15.246], [6.511, 9.693, 14.888], [0.813, 1.027, 14.114], [7.381, 3.057, 14.611], [9.526, 0.733, 14.818], [9.198, 5.125, 13.506], [3.385, 8.261, 16.506], [9.036, 3.123, 13.276], [3.955, 4.387, 16.165], [1.572, 7.766, 12.619], [0.855, 8.25, 15.246], [9.242, 9.092, 18.62], [6.513, 9.763, 17.587]]}, "run_times": ["melt and quench of 2 cells with the learned potential PET-MAD, 64 runs (160 atoms): 2,010 to 4,848 s each on 4 vCPUs (AMD EPYC, Intel Xeon).", "r²SCAN relaxation, 128 runs (160 atoms): 110 to 1,041 s each on 16 vCPUs (AMD EPYC, Intel Xeon).", "HSE06 single point, 4 runs (160 atoms): 398 to 559 s each on 16 vCPUs (AMD EPYC)."]}